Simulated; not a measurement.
{"formula": "MnPtF6", "space_group": "R-3", "property": "altermagnetism and spin splitting", "method": {"name": "r²SCAN+U (U = 1.7 eV on Mn)", "program": "dft", "known_error": "Its classing of a given order agreed with a second analysis for all 137 antiferromagnets in our tests, so it is as sure as the calculated order and structure."}, "notes": ["The values leave out spin–orbit coupling.", "The remaining notes are on the crystal's structure and ground state.", "In our tests on five chlorides and bromides, the gap in r²SCAN with a U was up to 1.5 eV too narrow. We have tested no fluoride, whose gap may be several eV too narrow.", "r²SCAN+U can choose the wrong magnetic order, or give one to a crystal that really has none."], "values": {"is_altermagnet": false, "largest_spin_moment_within_a_sphere_μB": 4.2}, "structure": {"cell": {"a": 5.079, "c": 14.205}, "sites": [["Mn", "3a", 0, 0, 0], ["Pt", "3b", 0, 0, 0.5], ["F", "18f", 0.0152, 0.3637, 0.2472]], "relaxed_in": "r²SCAN+U (U = 1.7 eV on Mn)", "starting_structure": "a measured one from the Crystallography Open Database"}, "ground_state": {"method": "r²SCAN+U", "program": "dft", "energy_above_hull_meV_per_atom": 0, "magnetic_order": "antiferromagnetic"}, "notes_on_the_results": {"notes": ["In the calculated order, spins are opposed in 2/3 of the Mn–Mn pairs at 5.08 Å and in 1/3 at 5.57 Å. The real crystal's pattern can be another.", "It isn't an altermagnet, since a translation takes one spin's atoms to the other's, which makes the two spins' bands the same at every k-point. None of the orders that were searched is one."]}}